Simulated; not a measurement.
{"formula": "CsAt2F", "space_group": "P4/mmm", "property": "refractive index and optical absorption", "method": {"name": "r²SCAN+rVV10 by independent particles, moved to HSE06's gap, without excitons, local fields, phonons or spin–orbit coupling", "program": "dft", "known_error": "In our test on PbTe, whose gap spin–orbit coupling nearly closes, this method falsely made it a solar cell of 28% efficiency."}, "notes": ["If p, d or f levels of At form a band edge, spin–orbit coupling mixes them, which can brighten a weak or forbidden transition, though not one that parity forbids, and can shrink the spread between polarisations.", "The onsets share the error of HSE06's gap. We have no test against measurement on compounds of Po or At, and in our tests on 56 of Tl, Pb or Bi, HSE06 without spin–orbit coupling missed the measured gap by 0.5 eV on average, and was usually too wide.", "The remaining notes are on the crystal's structure and ground state.", "Nearly all the compounds of At from which the hull is built are copies of like elements' compounds, so a missing competing phase is likelier than usual.", "Spin–orbit coupling, left out unless a result names it, is strong in At. In our r²SCAN tests it raised four astatides' formation energies by 0.2 eV per At atom, lowered KAtF₄'s by as much, and narrowed the astatides' gaps by up to 0.9 eV.", "The ground state's two gaps alone don't show whether spin–orbit coupling has inverted the bands.", "With spin–orbit coupling a gap in r²SCAN+rVV10 is usually too narrow, unless the bands are inverted, so it needn't be nearer the real one than the gap without."], "caution": "Some of these results are doubtful; see the notes after them.", "values": {"refractive_index_at_long_wavelengths": 2.06, "electronic_permittivity": 4.37, "refractive_index_at_589_nm": 2.19, "refractive_index_at_589_nm_by_polarisation": {"across c": 1.83, "along c": 2.9}, "birefringence_at_long_wavelengths": 0.784, "birefringence_at_589_nm": 1.071, "abbe_number": null, "onset_of_direct_absorption_at_1_per_μm_eV": 2.89, "onset_above_band_gap_eV": 1.38, "onset_of_direct_absorption_at_10_per_μm_eV": 3.44, "direct_absorption_at_589_nm_per_μm": 0.6, "efficiency_of_an_ideal_solar_cell_0.5_μm_thick_by_direct_absorption_percent": 12.1}, "structure": {"cell": {"a": 4.387, "c": 8.178}, "sites": [["Cs", "1a", 0, 0, 0], ["At", "2h", 0.5, 0.5, 0.3217], ["F", "1c", 0.5, 0.5, 0]], "relaxed_in": "r²SCAN+rVV10", "starting_structure": "a guess, made by putting other elements into another crystal's structure, with its cell estimated from like compounds, by learned potentials and a fit to DFT's volumes"}, "ground_state": {"method": "r²SCAN+rVV10", "program": "dft", "energy_above_hull_meV_per_atom": 30, "magnetic_order": "none"}, "notes_on_the_results": {"notes": ["Spin–orbit coupling takes much of HSE06's least direct gap, so this spectrum, which lacks it, may be far from the real one.", "Every transition is moved up by 0.60 eV, which makes the least direct gap 1.67 eV, as in HSE06. The band gap in HSE06 is 1.51 eV, and without phonons nothing is absorbed between the two.", "The transition across r²SCAN+rVV10's least direct gap, at Z, is weak: its Kane energy 2|p|²/m is 0.20 eV, as a mean over polarisations (0.30 across c and 0.00 along c). That is summed over the 2 transitions within about 0.03 eV of the lowest. The first transition at that point whose mean Kane energy is 1 eV or more lies 1.58 eV higher.", "Direct absorption that is under 1 per μm, but can still matter in a thick piece, begins at the least direct gap of 1.67 eV.", "Some polarisation reaches 1 per μm at 2.77 eV, and at 3.22 eV all of them do, a spread of 0.46 eV. By axis, it is first reached at 2.77 eV across c and 3.22 eV along c. In between, the strongest absorption falls back to 1.9 per μm, at 3.22 eV.", "Up to 9 eV, the mean ε₂, smoothed by 0.1 eV, has peaks of 11 at 3.7 eV and 4.7 at 7.4 eV.", "Light of 589 nm lies above the direct gap, so the index there is the real part of a complex one, which we haven't tested and which can change fast with the wavelength. The mean index rises by 0.1104 from 656 to 486 nm, for an Abbe number of 10.7, which doesn't count, since the crystal absorbs at or near those wavelengths.", "The mean indices, the absorption, its onsets and the efficiency are from n and k averaged over the three principal polarisations, whose permittivities are the eigenvalues of the complex tensor. The electronic permittivity is the mean of those eigenvalues in the static limit, and so needn't be the mean index squared. At 589 nm the three polarisations have indices of 1.83, 1.83 and 2.90, and coefficients 4πk/λ of 0.84, 0.84 and 0.12 per μm. Where the polarisations differ much, a real film or powder can be far from their mean, depending on its grains' size and orientation.", "Sunlight (AM1.5G) offers 28.7 mA/cm² above the band gap of 1.51 eV, of which a film 500 nm thick on a mirror, with no reflection at its front, absorbs 11.1 by direct transitions. With only the radiative loss of a perfect absorber with that gap, a film's efficiency would be 12.1%.", "Spin–orbit coupling, which is left out, narrows the least direct gap by 0.68 eV, and may move the onsets by as much. The absorption at 589 nm could then be much stronger. A solar cell's efficiency could be far from this one.", "The remaining notes are on the crystal's structure and ground state.", "At its size, the gap in r²SCAN+rVV10 is typically 20 to 40% too narrow, by our tests, and can be under half the real one."]}, "run_times": {"this_property": ["HSE06 single point with band energies, 2 runs (4 atoms, 108 k-points): 21 s (bands at 2 k-points) and 23 s (bands at 1 k-point) on 16 vCPUs (Intel Xeon).", "r²SCAN+rVV10 single point with independent-particle optics, 2 runs (4 atoms, 100 k-points): 17 s (1 k-point for the optics, 8 empty bands) and 2.5 min (27 empty bands, k·p interpolation between the k-points) on 4 vCPUs (Intel Xeon).", "Together these used 23 vCPU-minutes."]}}